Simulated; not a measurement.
{"formula": "Pr2Fe2O3Se2", "space_group": "I4/mmm", "property": "a calculation that gave no result", "of": {"calculation": "the electrons' response", "settings": {"functional": "hse06"}}, "method": {"name": "the electrons' response in HSE06, for the crystal as relaxed in r²SCAN", "program": "our DFT code"}, "notes": ["The remaining notes are on the crystal's structure and ground state.", "Pr is calculated as trivalent, with its 4f electrons held in the core, so their moment and levels are left out. Its PAW file is pslibrary's, regenerated with an added f projector that was set by agreement with VASP.", "Pr's filled 4f level can really lie above the anions' bands, and narrow the gap greatly.", "r²SCAN can choose the wrong magnetic order, or give one to a crystal that really has none.", "r²SCAN puts the magnetic metals Cr, Fe and Co too low in energy beside many of their compounds, so this crystal's energy above the hull may be too high."], "caution": "The crystal's structure or ground state is in some doubt; see the notes after the results.", "structure": {"cell": {"a": 4.044, "c": 18.796}, "sites": [["Pr", "4e", 0, 0, 0.1853], ["Fe", "4c", 0, 0.5, 0], ["O", "2a", 0, 0, 0], ["O", "4d", 0, 0.5, 0.25], ["Se", "4e", 0, 0, 0.404]], "relaxed_in": "r²SCAN", "starting_structure": "a calculated one from the Materials Project"}, "ground_state": {"method": "r²SCAN", "program": "our DFT code", "energy_above_hull_meV_per_atom": 43, "magnetic_order_without_4f_moments": "antiferromagnetic"}, "notes_on_the_results": {"notes": ["It was stopped before it finished.", "The remaining notes are on the crystal's structure and ground state.", "Without a U, the gap in r²SCAN of a compound with moments on an open d shell can be several times too narrow."]}, "run_times": {"this_calculation": ["Our DFT code, HSE06 single point (36 atoms, 18 k-points, spin-polarised): 20 min on 16 vCPUs (AMD EPYC).", "Our DFT code, HSE06 DFPT permittivity and Born charges with their ground state, unfinished (36 atoms, 18 k-points, spin-polarised): 10 h on 32 vCPUs (Intel Xeon).", "Together these used 325 vCPU-hours."]}}